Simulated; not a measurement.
{"formula": "Ca2HfZrO6", "space_group": "P2_1/c", "property": "point defect", "of": {"defect": "Zr vacancy"}, "method": {"name": "HSE06 supercell at one k-point, with the atoms held where r²SCAN left them after a search in PBEsol, and corrected for its size", "program": "VASP 6.6.1, with our DFT code for the band gap and the permittivities, and pydefect 0.10.1 for the correction", "known_error": "This sort of defect wasn't checked systematically, but donors' levels deeper than 0.1 eV were 0.3 eV from measured ones on average, and anion vacancies' 0.5 eV; it binds localised holes less deeply than our study in r²SCAN, by up to 2 eV in the widest gaps."}, "notes": ["Charges from +4 to −4 were calculated, in a supercell of 80 atoms whose images lie 11.1 Å apart. There, at one mean-value k-point, away from Γ, VASP relaxed 78 defect structures with PBEsol, and then, with r²SCAN, the best at each charge that the defect held. A relaxation stops, often at its first step in the second functional, once it is predicted to gain under 4 meV more in the first or 8 meV in the second, and that gain is counted. One that runs out of steps may have up to 50 meV left. The size correction (after Kumagai and Oba) uses a static permittivity of 27 to 45 by axis.", "At a charge of −2 or above, the vacancy's holes can bond the anions around it in many ways. So further starting structures brought those anions together, or moved one towards the empty site. The most promising new structures, if any, were also relaxed in r²SCAN, and count where it finds them clearly lower. A still lower one isn't ruled out.", "Only the nearest neighbours are listed, so longer bonds may be left out.", "The remaining notes are on the crystal's structure and ground state.", "The gap in r²SCAN is typically 20 to 30% too narrow, by our tests."], "caution": "Some of these results are doubtful; see the notes after them.", "structure": {"cell": {"a": 5.567, "b": 5.753, "c": 9.737, "beta": 124.85}, "sites": [["Ca", "4e", 0.2367, 0.051, 0.7501], ["Hf", "2a", 0, 0, 0], ["Zr", "2d", 0.5, 0, 0.5], ["O", "4e", 0.1407, 0.2016, 0.4436], ["O", "4e", 0.2449, 0.6998, 0.444], ["O", "4e", 0.3549, 0.0401, 0.2489]], "relaxed_in": "r²SCAN", "starting_structure": "a calculated one from the Alexandria database"}, "values": {"host_band_gap_eV": 5.86, "stable_charges": null, "transition_levels": [{"charges": "+4/0", "above_valence_band_eV": null, "below_conduction_band_eV": null}, {"charges": "0/-4", "above_valence_band_eV": 1.86, "below_conduction_band_eV": 4.0}]}, "ground_state": {"method": "r²SCAN", "program": "our DFT code", "energy_above_hull_meV_per_atom": 0, "magnetic_order": "none"}, "notes_on_the_results": {"notes": ["VASP then ran HSE06 on ten of the defect's structures and on the perfect cell, with the atoms held. Those are the states that were stable in r²SCAN or might become so, and the hybrid hasn't tested any other charge. The valence-band top is the perfect cell's highest level, moved by r²SCAN's step from its k-point to the true top, and the gap of 5.9 eV is HSE06's by our DFT code. These values leave out spin–orbit coupling, which narrows the ground state's gap by 0.03 eV.", "The study in r²SCAN has these doubts. The closed shell at a charge of +2 came out unstable beside a stable open one, from whose structure it wasn't started. So a lower form or spin of it may have been missed, and its energy and levels aren't settled. With the Fermi level at the conduction-band bottom, Ca on Zr's site and a distant vacancy of Ca together cost 1.5 eV less, so there this vacancy may turn into such a pair. By this method a hole also traps itself in the perfect crystal, by 0.66 eV, so no more than the rest of its depth binds it to the defect. The hybrid ran only on its structures, so a level beside a charge of +2 isn't settled here either.", "As the Fermi level rises through the gap, the defect's charge seems to go from +4 to 0, then −4. (+4/0) isn't settled, and came out 1.56 eV above the valence-band top and 4.30 eV below the conduction-band bottom. It takes more than one electron at once (negative U), and there the charge +3 lies 0.39 eV higher, +2 lies 0.62 eV higher and +1 lies 0.16 eV higher. (0/−4) lies 1.86 eV above the valence-band top and 4.00 eV below the conduction-band bottom. It takes more than one electron at once (negative U), and there the charge −1 lies 0.42 eV higher, −2 lies 0.52 eV higher and −3 lies 0.33 eV higher.", "Counting from the valence-band top, the study from r²SCAN's energies, in the same gap, has (+4/+1) at 1.44 eV; (+1/0) at 1.49 eV; (0/−3) at 1.74 eV; (−3/−4) at 1.88 eV. That study's energy at a charge of −3 isn't plain r²SCAN's, whose self-interaction tends to spread a carrier. The trapped hole's energy is taken from its orbital, as calculated in the same structure without that carrier. Not all of that study's levels are settled.", "At a charge of −4, its 6 nearest O (at first 2.10 Å away) move about 0.2 Å outwards. At a charge of 0, one O atom nearby moves 1.9 Å, into the empty site, and then has 2 O at 1.48 Å. At a charge of +4, one O atom nearby moves 1.8 Å, and then has 2 O at 1.47 Å, while one other O atom moves 1.8 Å, and 6 atoms have between them formed 4 O–O bonds of 1.47 Å.", "At a charge of +1, HSE06 leaves a force of 1.8 eV/Å, net of any in the perfect cell, on an atom of a localised state that misses being stable by 0.16 eV, so that state might gain up to some tenths of an eV by relaxing. With self-interaction taken out, the study in r²SCAN traps a hole 1.88 eV from the valence-band top, at a charge of −3. Methods can differ by half an eV or more on such a carrier, even on one structure.", "HSE06 often makes so wide a gap too narrow, by a few tenths of an eV or, in the widest, by over 2 eV, so levels may lie further from one edge or both than is given, and one just inside the true gap may be missed."]}, "run_times": {"this_property": ["Our DFT code, r²SCAN single point (20 atoms, 36 k-points): 16 s on 4 vCPUs (Intel Xeon).", "Our DFT code, HSE06 single point with band energies (20 atoms, 24 k-points, bands at 3 k-points): 71 s on 16 vCPUs (AMD EPYC).", "Our DFT code, r²SCAN single point with band energies (20 atoms, 72 k-points, bands at 4 k-points): 28 s on 4 vCPUs (Intel Xeon).", "Our DFT code, r²SCAN DFPT Γ-point phonons, permittivity and Born charges with their ground state (20 atoms, 36 k-points, further k-points of its own for the field's response): 61 s on 16 vCPUs (AMD EPYC).", "pydefect, finite-size charge corrections, 87 runs: 1 to 4 s each on 4 vCPUs, summing to 3.5 min.", "Its runs, timed or not, include those on the perfect crystal, and the semilocal search for the defect's structures."]}}